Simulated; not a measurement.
{"formula": "C15H16O2S2", "space_group": "P-1", "property": "refractive index and optical absorption", "method": {"name": "r²SCAN+rVV10 by independent particles, moved to HSE06's gap, without excitons, local fields, phonons or spin–orbit coupling", "program": "dft", "known_error": "In our tests on three crystals of molecules or rare-gas atoms the refractive index was 6 to 9% too high, partly because their relaxed cells are denser than the measured ones."}, "notes": ["Local fields, which are strong in a molecule or a molecular ion, would lower the index most along its bonds, and can halve the birefringence, though they hardly changed a carbonate's.", "The onsets rest on HSE06's gap, which is too narrow in such crystals, and leave out excitons, which lower a real edge and so take back much of that error, or reverse it. In our two tests, that gap lay 0.3 and 0.4 eV above the measured edge of absorption.", "Coordinates of k are in the reciprocal axes of the conventional cell.", "The remaining notes are on the crystal's structure and ground state.", "In a crystal of molecules, the gap in r²SCAN+rVV10 was typically 35 to 45% narrower than by G₀W₀ in our tests."], "values": {"refractive_index_at_long_wavelengths": 1.82, "electronic_permittivity": 3.31, "refractive_index_at_589_nm": 1.87, "refractive_index_at_589_nm_by_polarisation": {"nearly perpendicular to the bc plane": 1.63, "at 23° from b": 1.96, "at 40° from c": 2.01}, "birefringence_at_long_wavelengths": 0.315, "birefringence_at_589_nm": 0.374, "abbe_number": 20, "onset_of_direct_absorption_at_1_per_μm_eV": 4.19, "onset_above_band_gap_eV": 0.06, "onset_of_direct_absorption_at_10_per_μm_eV": 4.24, "direct_absorption_at_589_nm_per_μm": 0, "efficiency_of_an_ideal_solar_cell_0.5_μm_thick_by_direct_absorption_percent": 0.0}, "structure": {"cell": {"a": 7.431, "b": 9.65, "c": 10.456, "alpha": 72.91, "beta": 70.11, "gamma": 74.57}, "sites": [["C", "2i", -0.012, 0.326, 0.0911], ["C", "2i", 0.247, 0.0804, 0.4115], ["C", "2i", 0.2438, 0.3979, 0.4702], ["C", "2i", 0.2455, 0.4893, 0.5474], ["C", "2i", 0.2418, 0.649, 0.5162], ["C", "2i", 0.249, 0.2505, 0.5595], ["C", "2i", 0.2521, 0.1093, 0.5434], ["C", "2i", 0.2528, 0.1272, 0.9466], ["C", "2i", 0.2526, 0.2688, 0.687], ["C", "2i", 0.2542, 0.8848, 0.1399], ["C", "2i", 0.2554, 0.153, 0.8031], ["C", "2i", 0.2589, -0.0089, 0.6575], ["C", "2i", 0.2577, 0.9791, 1.0003], ["C", "2i", 0.2597, 0.0157, 0.7815], ["C", "2i", 0.4851, 0.409, 0.2037], ["H", "2i", 0.0319, 0.585, 0.8581], ["H", "2i", 0.0701, 0.6317, 0.9986], ["H", "2i", 0.0866, 0.761, 0.8357], ["H", "2i", 0.0971, 0.0932, 0.4091], ["H", "2i", 0.1221, 0.8369, 0.1863], ["H", "2i", 0.1158, 0.7008, 0.5889], ["H", "2i", 0.2317, 0.6981, 0.4103], ["H", "2i", 0.2654, 0.881, 0.6477], ["H", "2i", 0.259, 0.9505, 0.2069], ["H", "2i", 0.3189, 0.9672, 0.4047], ["H", "2i", 0.3171, 0.1546, 0.3178], ["H", "2i", 0.3781, 0.7929, 0.1348], ["H", "2i", 0.3735, 0.6705, 0.5258], ["H", "2i", 0.427, 0.521, 0.7893], ["H", "2i", 0.4907, 0.423, 0.0953], ["H", "2i", 0.4611, 0.7069, 0.7567], ["O", "2i", 0.2511, 0.4126, 0.6798], ["O", "2i", 0.263, 0.9099, 0.9016], ["S", "2i", 0.2314, 0.4593, 0.2978], ["S", "2i", 0.2474, 0.2552, 0.037]], "relaxed_in": "r²SCAN+rVV10", "starting_structure": "a measured one from the Crystallography Open Database"}, "ground_state": {"method": "r²SCAN+rVV10", "program": "dft", "energy_above_hull_meV_per_atom": 165, "magnetic_order": "none"}, "notes_on_the_results": {"notes": ["Every transition is moved up by 0.73 eV, which makes the least direct gap 4.19 eV, as in HSE06. The band gap in HSE06 is 4.13 eV, and without phonons nothing is absorbed between the two.", "The transition across r²SCAN+rVV10's least direct gap, at the zone-boundary point k = (0.5, 0.5, 0.5), is forbidden or nearly so: its Kane energy 2|p|²/m is under 0.01 eV. The first transition at that point whose mean Kane energy is 1 eV or more lies 0.27 eV higher. But absorption is strong just above that gap, so the transition across the least direct gap doesn't describe the edge.", "Some polarisation reaches 1 per μm at 4.19 eV, and at 4.56 eV all of them do, a spread of 0.38 eV. The first polarisation lies at 16° from c and the last nearly perpendicular to the bc plane, 85° apart.", "Up to 11 eV, the mean ε₂, smoothed by 0.1 eV, has peaks of 5.1 at 4.8 eV and 1.9 at 7.0 eV.", "The remaining notes are on the crystal's structure and ground state.", "Its volume ends 9% smaller than in the measured structure from which it began. The calculation leaves out thermal and zero-point expansion."]}, "run_times": {"this_property": ["HSE06 single point with band energies (70 atoms, 12 k-points, bands at 8 k-points): 46 s on 32 vCPUs (Intel Xeon).", "r²SCAN+rVV10 single point with independent-particle optics (70 atoms, 36 k-points, 264 bands, k·p interpolation between the k-points): 39 s on 16 vCPUs (AMD EPYC).", "r²SCAN+rVV10 single point with independent-particle optics (70 atoms, 36 k-points, 1 k-point for the optics, 97 empty bands): 27 s on 16 vCPUs (AMD EPYC).", "Together these used 42 vCPU-minutes."]}}